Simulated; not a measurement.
{"formula": "Ca4Al6O13", "space_group": "I-43m", "property": "point defect", "of": {"defect": "Cl on O's site", "site": ["O", "2a", 0, 0, 0]}, "method": {"name": "HSE06 supercell at one k-point, with the atoms held where r²SCAN left them after a search in PBEsol, and corrected for its size", "program": "VASP 6.6.1, with our DFT code for the band gap and the permittivities, and pydefect 0.10.1 for the correction", "known_error": "Twenty donors' levels were 0.13 eV from measured ones on average, but the eight deeper than 0.1 eV were 0.3 off and the worst 1.2."}, "notes": ["The remaining notes are on the crystal's structure and ground state.", "The gap in r²SCAN is typically 20 to 30% too narrow, by our tests."], "caution": "Some of these results are doubtful; see the notes after them.", "values": {"host_band_gap_eV": 5.56, "stable_charges": [1, -1], "further_charges_may_be_stable": true, "transition_levels": [{"charges": "+1/-1", "above_valence_band_eV": 5.37, "below_conduction_band_eV": 0.19}]}, "structure": {"cell": {"a": 8.795}, "sites": [["Ca", "8c", 0.1538, 0.1538, 0.1538], ["Al", "12d", 0.25, 0.5, 0], ["O", "2a", 0, 0, 0], ["O", "24g", 0.1397, 0.1397, 0.4101]], "relaxed_in": "r²SCAN", "starting_structure": "a calculated one from the Materials Project"}, "ground_state": {"method": "r²SCAN", "program": "our DFT code", "energy_above_hull_meV_per_atom": 38, "magnetic_order": "none"}, "notes_on_the_results": {"notes": ["Charges from +1 to −1 were calculated, in a supercell of 92 atoms whose images lie 12.4 Å apart. There, at one mean-value k-point, away from Γ, VASP relaxed ten defect structures with PBEsol, and then, with r²SCAN, the best at each charge that the defect held. A relaxation stops, often at its first step in the second functional, once it is predicted to gain under 4 meV more in the first or 8 meV in the second, and that gain is counted. One that runs out of steps may have up to 50 meV left. The size correction (after Kumagai and Oba) uses a static permittivity of 6.4. Of two sites it is on the one that is lowest at a charge of +1, by 1.80 eV in PBEsol. Its other charges were started only there, and on another site its levels may differ.", "VASP then ran HSE06 on three of the defect's structures and on the perfect cell, with the atoms held. Those are the states that were stable in r²SCAN or might become so, and the hybrid hasn't tested any other charge. The valence-band top is the perfect cell's highest level, moved by r²SCAN's step from its k-point to the true top, and the gap of 5.6 eV is HSE06's by our DFT code.", "As the Fermi level rises through the gap, the defect's charge goes from +1 to −1. (+1/−1) lies 5.37 eV above the valence-band top and 0.19 eV below the conduction-band bottom. It takes more than one electron at once, but there the charge 0 lies 0.08 eV higher, so near that a negative U isn't shown.", "Counting from the valence-band top, the study from r²SCAN's energies, in the same gap, has (+1/0) at 5.22 eV; (0/−1) at 5.30 eV.", "At a charge of +1, it has 4 Ca at 2.69 Å, where O had 4 Ca at 2.34 Å. At a charge of −1, it has 4 Ca at 2.69 to 3.05 Å and 3 O at 2.98 Å, where O had 4 Ca at 2.34 Å (of which 1 Ca is now 4.66 Å away), and lies 2.2 Å off the site.", "At a charge of −1 it has moved so far that it is really an interstitial beside a vacancy. Only the nearest neighbours are listed, so longer bonds may be left out.", "HSE06 often makes so wide a gap too narrow, by a few tenths of an eV or, in the widest, by over 2 eV, so levels may lie further from one edge or both than is given, and one just inside the true gap may be missed.", "The remaining notes are on the crystal's structure and ground state.", "Learned potentials relaxed some other structures of this formula and put them higher, and DFT didn't calculate them, so one may still be lower."]}, "run_times": {"this_property": ["Our DFT code, r²SCAN single point (23 atoms, 3×3×3 k-mesh): 8 s on 4 vCPUs (AMD EPYC).", "Our DFT code, HSE06 single point with band energies (23 atoms, 3×3×3 k-mesh, bands at 1 k-point): 30 s on 16 vCPUs (AMD EPYC).", "Our DFT code, r²SCAN single point with band energies (23 atoms, 4×4×4 k-mesh, bands at 4 k-points): 10 s on 4 vCPUs (AMD EPYC).", "Our DFT code, r²SCAN DFPT Γ-point phonons, permittivity and Born charges with their ground state (23 atoms, 3×3×3 k-mesh, further k-points of its own for the field's response): 35 s on 16 vCPUs (AMD EPYC).", "pydefect, finite-size charge corrections, 11 runs: 2 to 3 s each on 4 vCPUs, summing to 27 s.", "Its runs, timed or not, include those on the perfect crystal, and the semilocal search for the defect's structures."]}}